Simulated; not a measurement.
{"material": "amorphous Zn₃₈Ge₃₀W₂₀Ga₁₂ oxide", "nominal_atomic_percent": {"Ga": 4.35, "Ge": 10.87, "O": 63.77, "W": 7.25, "Zn": 13.77}, "how_its_cells_were_made": "The learned potential PET-MAD-S 1.6 cooled 6 melts of about 99 atoms (starting temperature 2900 to 3700 K) at 63 to 82 K/ps, with its pressure corrected to DFT's, to 45% of their starting temperature, and then to 300 K in a few ps. VASP, in r²SCAN+rVV10 without spin, then relaxed each glass's atoms and volume at 0 K. Springs kept the hot anions from pairing. So fast a quench leaves more disorder than a real glass has, and the composition may really crystallise or unmix.", "cell": "Number 5 of 6. One cell's values scatter about the glass's.", "atoms_in_the_cell": {"Ga": 6, "Ge": 11, "O": 65, "W": 7, "Zn": 13}, "structure": {"method": "A learned potential's quench, last relaxed in r²SCAN+rVV10 by our DFT code.", "cubic_cell_side_angstrom": 11.212, "positions_angstrom": {"Ga": [[8.87, 3.77, 9.21], [3.46, 0.51, 7.12], [5.04, 9.99, 9.27], [1.46, 2.44, 7.49], [10.7, 7.2, 4.65], [4.84, 6.11, 5.53]], "Ge": [[9.31, 7.97, 1.86], [3.08, 3.79, 0.6], [3.68, 9.97, 0.62], [5.76, 4.18, 9.93], [7.52, 6.6, 3.82], [4.68, 3.39, 6.96], [4.83, 6.91, 8.8], [2.43, 0.68, 4.28], [1.76, 7.14, 8.56], [0.63, 4.48, 9.85], [10.53, 0.99, 9.42]], "O": [[1.03, 1.06, 3.38], [5.72, 10.75, 4.95], [4.55, 6.01, 7.36], [8.15, 0.51, 6.57], [0.6, 3.52, 6.24], [0.56, 8.11, 9.33], [7.41, 3.79, 10.39], [9.93, 5.33, 2.29], [5.31, 9.51, 0.06], [7.68, 3.51, 1.92], [1.16, 3.72, 3.06], [10.14, 5.05, 9.92], [8.73, 7.58, 4.69], [3.49, 4.49, 2.12], [10.68, 7.97, 2.94], [9.37, 2.15, 10.06], [10.12, 2.54, 1.81], [9.84, 9.31, 6.52], [10.14, 6.51, 6.38], [7.81, 7.1, 2.14], [1.91, 7.15, 6.82], [7.93, 4.94, 4.18], [7.42, 0.44, 0.46], [5.78, 3.51, 8.33], [4.47, 3.38, 10.83], [9.72, 3.32, 4.53], [1.94, 6.61, 2.26], [1.24, 5.46, 8.52], [8.77, 3.82, 7.41], [0.78, 8.53, 4.98], [9.58, 10.78, 8.79], [10.33, 7.8, 0.44], [7.74, 8.86, 10.9], [3.37, 10.62, 10.17], [5.94, 6.99, 4.37], [10.59, 0.48, 5.32], [8.69, 9.66, 1.95], [11.03, 1.15, 7.7], [2.99, 3.73, 7.17], [2.12, 9.14, 0.69], [1.93, 9.84, 7.21], [2.17, 1.19, 5.94], [7.44, 6.22, 6.83], [2.3, 2.21, 0.67], [5.75, 8.35, 8.71], [0.68, 2.86, 9.28], [4.92, 1.67, 6.67], [6.52, 1.3, 2.95], [7.28, 8.87, 6.52], [3.24, 7.46, 9.42], [3.29, 5.37, 4.73], [8.85, 7.84, 8.59], [3.85, 11.03, 1.97], [3.96, 8.03, 5.62], [4.56, 10.33, 7.43], [5.51, 5.89, 10.06], [2.64, 1.38, 8.46], [1.75, 4.82, 11.15], [0.53, 0.26, 10.47], [6.59, 10.97, 9.03], [5.54, 4.26, 5.69], [6.07, 9.84, 2.46], [0.74, 5.8, 4.53], [3.95, 1.43, 3.85], [2.85, 10.19, 4.57]], "W": [[7.16, 9.98, 0.94], [2.11, 5.22, 3.32], [9.22, 3.83, 2.79], [5.3, 0.18, 3.34], [9.79, 11.08, 6.75], [8.52, 7.6, 6.79], [2.3, 8.86, 5.81]], "Zn": [[6.37, 0.54, 7.29], [7.44, 4.34, 6.07], [1.86, 5.15, 6.34], [10.16, 4.51, 6.22], [10.05, 7.14, 9.9], [0.86, 7.97, 1.54], [8.05, 2.28, 0.46], [7.99, 9.65, 9.13], [1.23, 9.69, 10.19], [5.47, 9.16, 6.06], [0.09, 2.23, 4.74], [2.34, 1.2, 10.28], [0.78, 2.16, 1.82]]}}, "density": {"method": "The volume that VASP's r²SCAN+rVV10 gave after the learned potential's quench.", "known_error": "It was 4% from the measured density (root mean square) in 45 oxide glasses and dense films.", "g_per_cm3": 5.18}, "thermal_conductivity": {"method": "Calculated by the harmonic theory of Allen and Feldman, in r²SCAN+rVV10 without spin, by our plane-wave PAW DFT code. That relaxed the cell's atoms again at its volume, to 0.003 eV/Å, and found its force constants by perturbation theory, at 500 eV and Γ. They were interpolated to 4×4×4 wavevectors, with the long-ranged forces of the Born charges. A mode's diffusivity sums its couplings to the others by the heat flux, and we gave that sum's delta function a Gaussian's standard deviation of 1 meV, which is four spacings of the lower half of the modes. The modes have Bose–Einstein statistics, and the structure is frozen at every temperature. Anharmonicity, the long free paths of sound waves, any electrons' heat and a film's interfaces are left out.", "known_error": "It usually reads low, and it failed its check on films. For about 55 bulk oxide glasses at room temperature, it gave a median 0.8 of the measured value, and 0.65 to 1.1 for eight in ten. About a quarter of those were measured as diffusivities, which we multiplied by our own heat capacities. For 19 oxide and nitride films the median was 0.8 too, but that range was 0.5 to 1.6, and it predicted the changes between one laboratory's films no better than assuming none. In–Zn and In–Ga–Zn oxides read 0.45 to 0.75, and no oxide of Hf or Zr could be checked. Other temperatures are nearly unchecked, and the cold values can be much lower still, as Si₃N₄'s was at 100 K.", "cautions": ["Some of these results are doubtful; see the notes after them."], "at_300_k_w_per_m_k": 0.602, "along_x_y_and_z_at_300_k_w_per_m_k": [0.662, 0.555, 0.589], "by_temperature_w_per_m_k": {"100 K": 0.369, "150 K": 0.466, "200 K": 0.528, "250 K": 0.571, "300 K": 0.602, "400 K": 0.643, "500 K": 0.666, "600 K": 0.681}, "notes_on_the_results": {"cautions": ["In this cell, some interpolated modes away from Γ are imaginary, and are left out."]}}, "dielectric_response": {"method": "Perturbation theory in r²SCAN+rVV10 by our DFT code, on a shifted 2×2×2 mesh, with the ions' part from the harmonic modes at Γ. One soft mode can dominate that part in a cell.", "known_error": "These weren't themselves checked against measurements. In 356 oxide cells both constants were a median 2% above those of a method in VASP, whose static constant erred by about 25% against measured oxides. That one was 1.6 to 1.8 times too high for five of nine films with much La or Zr, and only 0.4 to 0.6 of the four highest measured constants, those of Nb₂O₅, SrTa₂O₆, LaLuO₃ and a bismuth borate.", "electronic_dielectric_constant": 3.38, "static_dielectric_constant": 16.9, "mean_born_charges_e": {"Ga": 3.1, "Ge": 3.36, "O": -1.86, "W": 5.08, "Zn": 2.29}}, "run_times": ["r²SCAN+rVV10 relaxation, perturbation theory with a field and Allen–Feldman sums in our DFT code (102 atoms): 693 s on 16 vCPUs (AMD EPYC)."]}